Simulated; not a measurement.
{"title": "Selective deposition: a molecule's loss from a full layer of SiMe₂(NMe₂)₂ [bis(dimethylamino)dimethylsilane] on methylated amorphous SiO₂ (a model of SiOCH), with 2.8 Si–CH₃ and 1.4 OH per nm², by NH₃ [ammonia]", "notation": "A star marks what is bound to the surface. Where an atom or a bond is called the face's, it may be the layer's.", "scope": "Only a few sorts of loss were searched, and “the by-product” is whatever leaves the layer. No other isomer of what leaves was searched.", "series": [{"series": "Selective deposition: a molecule's loss from a layer of SiMe₂(NMe₂)₂ [bis(dimethylamino)dimethylsilane] on each surface, by NH₃ [ammonia]", "what_changes": "the surface"}, {"series": "Selective deposition: a molecule's loss from a layer of each inhibitor on methylated amorphous SiO₂ (a model of SiOCH), with 2.8 Si–CH₃ and 1.4 OH per nm², by NH₃ [ammonia]", "what_changes": "the inhibitor"}, {"series": "Selective deposition: a molecule's loss from a layer of SiMe₂(NMe₂)₂ [bis(dimethylamino)dimethylsilane] on methylated amorphous SiO₂ (a model of SiOCH), with 2.8 Si–CH₃ and 1.4 OH per nm², by each co-reactant", "what_changes": "the co-reactant"}], "method": {"slab": "The slab was cut from a glass that the learned potential PET-MAD-S 1.6 quenched from the melt, and that r²SCAN+rVV10 relaxed to zero stress. Its lower part is held, and the cut bonds there are capped with H or OH. That potential chose which silanols to condense, and CH₃ then took the place of four of the six OH that were left. One OH lies in the open, and the other is sheltered, on a Si that also bears a CH₃. r²SCAN+rVV10 relaxed that, and found none of a learned potential's annealed forms lower. It carries a layer of SiC₄H₁₂N from SiMe₂(NMe₂)₂, held by Si–O bonds, in place of some of the face's H (SiMe₂(NMe₂)₂ + H* → SiC₄H₁₂N* + C₂H₇N), with 1 in the cell, or 0.7 per nm². Learned potentials proposed that packing, and it's full by our own criterion. For each sort of loss up to three molecules were tried, from the half that the potential finds better held (or the nearest pairs, for a disulfide), and the easiest is given. A weaker one may go sooner, and the last ones later. For this record DFT relaxed all but the 34 held atoms of the slab's 126 (Si₃₀C₈H₃₁NO₅₆), in a periodic cell of 12.05 by 12.04 Å at 91° (1.45 nm²) that is 30 Å high.", "dft": "Plane-wave PAW DFT, with a cutoff of 540 eV (around which the plane waves fade out), the Γ point alone, Gaussian smearing of 0.01 eV and a dipole correction. Each gas is one molecule in a box, at the same cutoff. Structures were converged on r²SCAN+rVV10's own forces, to 0.03 eV/Å unless a doubt says otherwise, by our optimiser, in which a learned potential only chooses the next point. Each energy is then a single point with a search for lower electronic states, magnetic ones included. The values in HSE06-D3(BJ), optB88-vdW, rev-vdW-DF2 and ωB97M-V are such single points on r²SCAN+rVV10's structures, and not those methods' own minima or saddles.", "search_for_poses": "The bound state is the lowest unreacted one that the searches for reactions met, so only places near the reacting sites were tried.", "search_for_reactions": "The sorts of reaction were chosen by rule, from the molecule's groups and the face's sites. Each was searched with the potential PET-MAD (PET-MAD-S 1.6, learned from r²SCAN without spin), with D3(BJ) added, from many docked starts at a few sites of each kind, by climbing from half-made bonds and by driving them. DFT followed the likeliest paths of the likeliest sorts, going by their tops and by how firmly their products are held. A product is its own path's, and a lower one may lie at another site. A saddle has a negative curvature in DFT, and was followed down on both sides. No barrier was searched for between the gas, the bound state and a path's own start. A lower path, or another reaction altogether, may exist.", "warnings": "The optimiser's points go through the program's interface for dynamics, which can warn of a trajectory's energy whenever the search jumps to an unrelated structure. A real change of electronic state at a given structure shows against its single point, and is then listed as a doubt.", "states": "All of these are r²SCAN+rVV10's, unless a key names another method. An atom's number is its place in the cell, and a bonded neighbour is any atom within about 1.3 times the sum of the covalent radii, which at a saddle can be a mere contact. Energies count from the surface before the step, with any arriving gas far away. An imaginary wavenumber is from DFT's curvature along a direction that the optimiser's model gave, so its size is a lower limit. A slab's gap and edges are those of the whole thin slab at its k-points, surface states and underside included, so they aren't the material's own. Where a molecule has no bound empty level, its LUMO is a state of its box. The dipole is the whole cell's, and is positive where its positive end is on top. Lists of vibrations hold the other atoms still, and so can give a smaller imaginary one. Positions are those of the molecule and the atoms that hold it, with the vacuum along +z."}, "known_errors": ["This method's transition states missed our check against measurements: r²SCAN+rVV10 put 18 of 19, mostly of small molecules on silicon and metals, lower against the gas than experiments do, and was off by 0.38 eV on average (76% of their mean size, or 3.7 decades in a rate at 250 °C), and rev-vdW-DF2 by 0.30 eV (59%). A second check judged r²SCAN+rVV10's mean errors by pass marks that we fixed beforehand. Its measurements are mostly of small molecules, and its desorptions mostly of weakly bound ones, near 200 K. The 55 free-energy barriers to desorption from metals were 22% off, mostly too high, which passes, but is no better than guessing one value for all (rev-vdW-DF2 was 30% off, mostly too low, and misses). Without Au and Ag r²SCAN+rVV10's error is 32%, which would miss. The 31 on bare oxides and graphite were 18% off, which passes (rev-vdW-DF2 was 29% off, and misses). The 20 prefactors of desorption were 1.5 decades off, mostly too high, which only just passes, but is no better than guessing one value for all. The 16 free-energy barriers to a first reaction on metals were 26% off, mostly too low, which misses (rev-vdW-DF2 was 26% off, mostly too low, and misses). The 14 free-energy barriers to a layer's decomposition on metals were 51% off, mostly too high, which misses, and is no better than guessing one value for all (rev-vdW-DF2 was 50% off, and misses). The worst was four times too high, in a perfect layer that left its fragments no free site, and 3 more layers gave no value. The 10 chances that a precursor reacts at a collision were 4.2 decades off, too high in 8, which misses, and is no better than guessing one value for all (rev-vdW-DF2 was 4.0 decades off, too high in 8, and misses). About half of those references are our estimates from the dose that saturates a face, whereas the calculation is for its best site. The 12 chances that H₂ or CH₄ reacts at a collision with a metal were 1.6 decades off, too high in 12, which passes (rev-vdW-DF2 was 1.0 decades off, too high in 10, and passes). The 43 full layers' densities were 27% off, which misses. On metals the outcome was right for 42 of 43 molecules that react on heating, and 18 of 27 that leave whole, which misses. Another 5 of its slowest cases hadn't ended. No rate was checked for a precursor of Mo, Ru or Hf, on a native oxide, or for any precursor on a layer.", "Outside the rates, energies are electronic ones, extrapolated to no smearing, with no zero-point, thermal or entropy terms and no spin–orbit coupling. They hold for this slab and coverage, and the slab's size wasn't varied for this case.", "The layer is one small, perfect patch, and its neighbours' rearranging adds noise to every energy. A molecule beside a gap, a step or an earlier loss may go much sooner. One that has made further bonds to the face or to its neighbours, which this layer leaves out, may go much later.", "These are calculated steps on ideal slabs, and no forecast of whether or where a film grows, even where the methods agree. A rule that we built on such steps called 22 of 50 published cases of selective deposition rightly (44%), where always saying “no selectivity” gets 25.", "The SiOCH slab may not be in its lowest form. "], "doubts": ["This is one patch of 1.5 nm² of one glass, whose sites differ from each other and from other patches'. It has strained small rings, and hollows about 5 Å deep. Its methyls are all on top, where a real low-k film also has them inside, and often pores."], "binding": {"value": {"quantity": "adsorption energy, which is negative where it binds. With its sign turned it's the barrier to desorption, if none lies in the way of adsorption", "eV": {"r²SCAN+rVV10": -0.37, "HSE06-D3(BJ)": -0.36, "optB88-vdW": -0.42, "rev-vdW-DF2": -0.34, "ωB97M-V": -0.36}, "agreement": "The slab's 5 methods with dispersion agree on the sign, and span 0.08 eV, or 22% of r²SCAN+rVV10's value."}, "held_by": "no bond or hydrogen bond, going by distances", "shortest_distances_Å": {"its H to the face's O": 2.44}, "states": {"the surface alone": {"bonded_neighbours_Å": {"O56": "Si62 1.64, Si41 1.64", "O63": "Si48 1.62, Si74 1.66"}, "bader_charges_e": {"O56": -1.68, "O63": -1.68}, "gap_eV": {"r²SCAN+rVV10": 3.84, "HSE06-D3(BJ)": 4.71}, "band_edges_from_the_vacuum_eV": {"r²SCAN+rVV10": {"highest_filled": -5.04, "lowest_empty": -1.21}, "HSE06-D3(BJ)": {"highest_filled": -5.71, "lowest_empty": -1.0}}, "dipole_e_Å": 0.03}, "the free molecule": {"bonded_neighbours_Å": {"N127": "H129 1.01, H128 1.01, H130 1.01", "H128": "N127 1.01", "H129": "N127 1.01"}, "bader_charges_e": {"N127": -1.05, "H128": 0.35, "H129": 0.35}, "homo_lumo_gap_eV": {"r²SCAN+rVV10": 6.23, "HSE06-D3(BJ)": 6.76}}, "the bound molecule": {"bonded_neighbours_Å": {"O56": "Si41 1.64, Si62 1.64", "O63": "Si48 1.62, Si74 1.67", "N127": "H128 1.01, H129 1.01, H130 1.02", "H128": "N127 1.01", "H129": "N127 1.01"}, "bader_charges_e": {"O56": -1.68, "O63": -1.68, "N127": -1.08, "H128": 0.36, "H129": 0.36, "sum over the atoms from the gas": 0.01}, "gap_eV": {"r²SCAN+rVV10": 3.81, "HSE06-D3(BJ)": 4.72}, "dipole_e_Å": -0.08}}, "vibrations": {"method": "r²SCAN+rVV10, harmonic, with imaginary wavenumbers written as negative", "moving_atoms": "H3N", "zero_point_energy_less_the_reactants_eV": 0.05, "wavenumbers_per_cm": [3576, 3564, 3449, 1663, 1657, 1093, 256, 231, 128, 120, 70, 49]}, "positions_Å": "Si41 13.34 3.32 11.66; Si48 19.63 2.41 12.03; O56 13.73 4.58 12.65; Si62 13.20 6.13 12.75; O63 19.12 2.77 13.52; Si74 19.41 1.89 14.91; N127 16.26 3.47 14.60; H128 15.33 3.76 14.32; H129 16.86 3.65 13.79; H130 16.23 2.46 14.70"}, "reactions": [{"sort": "the group's removal with the co-reactant", "equation": "C₄H₁₂NSi* + NH₃ → C₄H₁₄N₂Si + H*", "reacting_bonds": {"where_the_path's_search_began": "with its hydrogen going to an O atom bonded to two Si, for the first molecule that was tried", "bonds_to_form": ["Si109–N127", "H128–O106"], "bonds_to_break": ["N127–H128", "Si109–O106"]}, "outcome": "One saddle was found on the path.", "values": [{"quantity": "barrier, from the bound molecule to the highest saddle", "eV": {"r²SCAN+rVV10": 1.47, "HSE06-D3(BJ)": 1.52, "optB88-vdW": 1.46, "rev-vdW-DF2": 1.38, "ωB97M-V": 1.51}, "agreement": "The slab's 5 methods with dispersion span 0.14 eV, or 10% of r²SCAN+rVV10's value."}, {"quantity": "energy of the highest saddle, from the reactants apart", "eV": {"r²SCAN+rVV10": 1.1, "HSE06-D3(BJ)": 1.16, "optB88-vdW": 1.04, "rev-vdW-DF2": 1.04, "ωB97M-V": 1.14}, "agreement": "The slab's 5 methods with dispersion agree on the sign, and span 0.12 eV, or 11% of r²SCAN+rVV10's value."}, {"quantity": "reaction energy with all the products on the surface, from the reactants apart", "eV": {"r²SCAN+rVV10": 0.22, "HSE06-D3(BJ)": 0.21, "optB88-vdW": 0.21, "rev-vdW-DF2": 0.2, "ωB97M-V": 0.29}, "agreement": "The slab's 5 methods with dispersion agree on the sign, and span 0.09 eV, or 41% of r²SCAN+rVV10's value."}, {"quantity": "reaction energy with the by-product in the gas, from the reactants apart", "eV": {"r²SCAN+rVV10": 1.14, "HSE06-D3(BJ)": 1.24, "optB88-vdW": 1.31, "rev-vdW-DF2": 1.08, "ωB97M-V": 1.2}, "agreement": "The slab's 5 methods with dispersion agree on the sign, and span 0.23 eV, or 20% of r²SCAN+rVV10's value."}, {"quantity": "desorption energy of the by-product, which includes the surface's relaxation afterwards, with no barrier searched for", "eV": {"r²SCAN+rVV10": 0.93, "HSE06-D3(BJ)": 1.03, "optB88-vdW": 1.1, "rev-vdW-DF2": 0.88, "ωB97M-V": 0.91}, "agreement": "The slab's 5 methods with dispersion agree on the sign, and span 0.22 eV, or 24% of r²SCAN+rVV10's value."}], "states": [{"state": "the path's start", "is": "a minimum", "energy_eV": -0.37, "lengths_Å": {"Si109–N127": 5.51, "H128–O106": 5.24, "N127–H128": 1.01, "Si109–O106": 1.65}, "bonded_neighbours_Å": {"O106": "Si71 1.59, Si109 1.65", "Si109": "O106 1.65, N119 1.72, C114 1.85, C110 1.86", "N127": "H128 1.01, H129 1.01, H130 1.02", "H128": "N127 1.01"}, "bader_charges_e": {"O106": -1.69, "Si109": 3.12, "N127": -1.08, "H128": 0.36, "sum over the atoms from the gas": 0.01}, "gap_eV": {"r²SCAN+rVV10": 3.81, "HSE06-D3(BJ)": 4.72}, "dipole_e_Å": -0.08}, {"state": "the saddle", "is": "a saddle", "energy_eV": 1.1, "lengths_Å": {"Si109–N127": 1.92, "H128–O106": 1.8, "N127–H128": 1.03, "Si109–O106": 2.34}, "angles_deg": {"H128–N127–Si109": 101, "O106–Si109–N127": 70, "N127–H128–O106": 118, "Si109–O106–H128": 68}, "imaginary_wavenumber_per_cm": 129, "bonded_neighbours_Å": {"O106": "Si71 1.56", "Si109": "N119 1.71, N127 1.92, C110 1.86, C114 1.89", "N127": "H129 1.02, H130 1.02, H128 1.03, Si109 1.92", "H128": "N127 1.03"}, "bader_charges_e": {"O106": -1.6, "Si109": 3.06, "N127": -1.33, "H128": 0.5}, "gap_eV": {"r²SCAN+rVV10": 3.82, "HSE06-D3(BJ)": 4.67}, "dipole_e_Å": 0.02}, {"state": "the path's end", "is": "a minimum", "energy_eV": 0.22, "lengths_Å": {"Si109–N127": 1.77, "H128–O106": 1.01, "N127–H128": 1.69, "Si109–O106": 3.58}, "bonded_neighbours_Å": {"O106": "H128 1.01, Si71 1.60", "Si109": "N119 1.71, N127 1.77, C114 1.86, C110 1.86", "N127": "H130 1.02, H129 1.02, Si109 1.77", "H128": "O106 1.01"}, "bader_charges_e": {"O106": -1.51, "Si109": 3.08, "N127": -1.51, "H128": 0.63}, "gap_eV": {"r²SCAN+rVV10": 3.63, "HSE06-D3(BJ)": 4.52}, "dipole_e_Å": -0.09}, {"state": "the surface after the step", "is": "a minimum", "lengths_Å": {"H128–O106": 0.96}, "bonded_neighbours_Å": {"O106": "H128 0.96, Si71 1.62", "H128": "O106 0.96"}, "bader_charges_e": {"O106": -1.43, "H128": 0.61}, "gap_eV": {"r²SCAN+rVV10": 6.29, "HSE06-D3(BJ)": 7.33}, "band_edges_from_the_vacuum_eV": {"r²SCAN+rVV10": {"highest_filled": -7.73, "lowest_empty": -1.44}, "HSE06-D3(BJ)": {"highest_filled": -8.57, "lowest_empty": -1.24}}, "dipole_e_Å": -0.14}, {"state": "the leaving gas", "is": "a molecule of SiC₄H₁₄N₂", "lengths_Å": {"Si109–N127": 1.72}, "bonded_neighbours_Å": {"Si109": "N127 1.72, N119 1.72, C114 1.87, C110 1.87", "N127": "H129 1.01, H130 1.01, Si109 1.72"}, "bader_charges_e": {"Si109": 3.09, "N127": -1.56}, "homo_lumo_gap_eV": {"r²SCAN+rVV10": 4.71, "HSE06-D3(BJ)": 5.08}}], "vibrations_at_its_top": {"method": "r²SCAN+rVV10, harmonic, with imaginary wavenumbers written as negative", "moving_atoms": "C4H15N2OSi", "zero_point_energy_less_the_reactants_eV": 0.15, "wavenumbers_per_cm": [3528, 3436, 3211, 3140, 3137, 3136, 3098, 3095, 3070, 3052, 3024, 3018, 3000, 2967, 2950, 1650, 1578, 1524, 1504, 1489, 1483, 1467, 1461, 1455, 1447, 1443, 1431, 1314, 1280, 1275, 1236, 1189, 1156, 1125, 1080, 1018, 924, 878, 850, 831, 771, 747, 709, 704, 668, 613, 507, 405, 379, 360, 314, 301, 293, 279, 251, 240, 216, 193, 185, 171, 151, 132, 131, 106, 96, 55, 40, 25, -138]}, "positions_Å": {"the saddle": "Si71 10.38 0.74 14.59; O106 11.32 0.94 15.82; Si109 13.06 0.61 17.34; C110 12.14 1.95 18.24; H111 11.07 1.79 18.20; H112 12.48 1.99 19.28; H113 12.34 2.92 17.79; C114 14.78 0.59 18.13; H115 14.76 0.16 19.14; H116 15.14 1.62 18.23; H117 15.53 0.05 17.56; C118 13.40 -2.09 17.91; N119 12.53 -1.01 17.44; C120 11.14 -1.43 17.44; H121 14.44 -1.88 17.70; H122 13.14 -3.02 17.39; H123 13.28 -2.26 18.99; H124 10.94 -2.16 16.65; H125 10.48 -0.58 17.29; H126 10.89 -1.91 18.40; N127 13.75 1.31 15.70; H128 12.88 1.61 15.23; H129 14.42 2.06 15.82; H130 14.20 0.59 15.12", "the surface after the step": "Si71 10.32 0.68 14.50; O106 11.16 0.85 15.87; H128 11.95 0.31 15.99"}}], "rates": {"about": "Rates are by transition-state theory, from each named method's energies on r²SCAN+rVV10's structures, with a value for each temperature. The spread is the range of the methods' logarithms. rev-vdW-DF2 and optB88-vdW are close kin, so their agreement shows little. Gases are ideal, with their translation, rigid rotation, symmetry number and spin. Calculated vibrations are r²SCAN+rVV10's harmonic ones, of the whole molecule and of the surface's light atoms that it engages. A small imaginary one counts as real, and any under 50 cm⁻¹ is raised to that. Every site is taken to cover 0.2 nm², to match the calculated one, to ignore its neighbours and to trap each molecule that strikes it while it's empty. Desorption follows from that by detailed balance. “At once” marks a constant over kT/h, about 10¹³ s⁻¹, where this theory fails and no spread is given. A reaction's rate is how fast an unreacted site is converted for good, if that were its only reaction. A layer's group that leaves as a molecule counts as lost only once it's in the gas. The rate includes the wait for a molecule, so it can't exceed the collisions, and methods that all reach that limit may still differ on the barrier. Tunnelling, other conformers and a weakly bound molecule's free gliding are left out, so the spread isn't the whole error. These are single steps on an ideal face, and not rates of growth.", "celsius": [150, 250, 350, 450], "gas_pressure_Pa": 10, "log10_collisions_with_a_site_per_second": [4.8, 4.7, 4.7, 4.7], "the_whole_molecule": {"vibrations": "calculated", "entropy_of_adsorption_J_per_mol_K_at_250_C_and_1_bar": -106, "desorption": {"log10_prefactor_per_second_at_250_C": 14.1, "arrhenius_activation_energy_eV_at_250_C": {"r²SCAN+rVV10": 0.25, "rev-vdW-DF2": 0.22, "optB88-vdW": 0.3, "HSE06-D3(BJ)": 0.25, "ωB97M-V": 0.25}, "log10_rate_constant_per_second": {"r²SCAN+rVV10": [11.1, 11.6, 12.0, 12.3], "rev-vdW-DF2": [11.4, 11.9, 12.2, 12.5], "optB88-vdW": [10.4, 11.1, 11.6, 11.9], "HSE06-D3(BJ)": [11.1, 11.7, 12.0, 12.3], "ωB97M-V": [11.1, 11.7, 12.0, 12.3], "spread": [1.0, 0.8, 0.6, 0.6]}}, "log10_share_of_sites_taken_if_it_did_not_react": {"r²SCAN+rVV10": [-6.3, -6.9, -7.3, -7.6], "rev-vdW-DF2": [-6.6, -7.2, -7.5, -7.8], "optB88-vdW": [-5.6, -6.4, -6.9, -7.2], "HSE06-D3(BJ)": [-6.3, -6.9, -7.3, -7.6], "ωB97M-V": [-6.3, -6.9, -7.3, -7.6], "spread": [1.0, 0.8, 0.6, 0.6]}}, "reactions": [{"equation": "C₄H₁₂NSi* + NH₃ → C₄H₁₄N₂Si + H*", "vibrations": "calculated", "over_its_transition_state_from_the_bound_molecule": {"log10_prefactor_per_second_at_250_C": 9.6, "arrhenius_activation_energy_eV_at_250_C": {"r²SCAN+rVV10": 1.49, "rev-vdW-DF2": 1.4, "optB88-vdW": 1.48, "HSE06-D3(BJ)": 1.54, "ωB97M-V": 1.53}, "log10_rate_constant_per_second": {"r²SCAN+rVV10": [-8.2, -4.8, -2.5, -0.8], "rev-vdW-DF2": [-7.1, -3.9, -1.8, -0.2], "optB88-vdW": [-8.1, -4.7, -2.4, -0.8], "HSE06-D3(BJ)": [-8.8, -5.3, -2.9, -1.2], "ωB97M-V": [-8.6, -5.2, -2.8, -1.1], "spread": [1.7, 1.4, 1.1, 1.0]}}, "log10_reverse_rate_constant_per_second": {"r²SCAN+rVV10": [0.6, 2.8, 4.2, 5.3], "rev-vdW-DF2": [1.2, 3.2, 4.6, 5.6], "optB88-vdW": [1.3, 3.4, 4.7, 5.7], "HSE06-D3(BJ)": [-0.1, 2.2, 3.7, 4.9], "ωB97M-V": [1.0, 3.1, 4.5, 5.5], "spread": [1.4, 1.2, 1.0, 0.8]}, "desorption_of_its_by_product": {"log10_prefactor_per_second_at_250_C": 18.6, "arrhenius_activation_energy_eV_at_250_C": {"r²SCAN+rVV10": 0.82, "rev-vdW-DF2": 0.78, "optB88-vdW": 0.99, "HSE06-D3(BJ)": 0.92, "ωB97M-V": 0.81}, "log10_rate_constant_per_second": {"r²SCAN+rVV10": [8.8, 10.7, 12.0, 12.9], "rev-vdW-DF2": [9.4, 11.1, 12.3, 13.2], "optB88-vdW": [6.8, 9.0, 10.6, 11.7], "HSE06-D3(BJ)": [7.6, 9.7, 11.2, 12.2], "ωB97M-V": [9.0, 10.9, 12.1, 13.0], "spread": [2.6, 2.1, 1.7, 1.5]}}, "log10_chance_that_a_colliding_molecule_reacts_before_it_leaves": {"r²SCAN+rVV10": [-19.3, -16.4, -14.5, -13.1], "rev-vdW-DF2": [-18.5, -15.8, -14.0, -12.7], "optB88-vdW": [-18.5, -15.8, -14.0, -12.7], "HSE06-D3(BJ)": [-19.9, -17.0, -15.0, -13.5], "ωB97M-V": [-19.7, -16.8, -14.8, -13.4], "spread": [1.4, 1.2, 1.0, 0.8]}, "log10_rate_per_site_per_second": {"r²SCAN+rVV10": [-14.5, -11.7, -9.8, -8.4], "rev-vdW-DF2": [-13.7, -11.1, -9.3, -8.0], "optB88-vdW": [-13.7, -11.1, -9.3, -8.0], "HSE06-D3(BJ)": [-15.1, -12.2, -10.2, -8.8], "ωB97M-V": [-14.9, -12.1, -10.1, -8.7], "spread": [1.4, 1.1, 0.9, 0.8]}}]}, "run_times": ["r²SCAN+rVV10 relaxation, with the learned potential PET-MAD choosing the steps, 6 runs (109 to 130 atoms): 50 to 86 s each on 16 vCPUs (AMD EPYC, Intel Xeon).", "r²SCAN+rVV10 single point, with a search for lower electronic states, 9 runs (109 to 130 atoms): 73 to 110 s each on 16 vCPUs (AMD EPYC).", "r²SCAN+rVV10 relaxation of a molecule in the DFT code, with the learned potential PET-MAD choosing the steps, 2 runs (4 to 21 atoms): 15 to 45 s each on 8 vCPUs (AMD EPYC).", "r²SCAN+rVV10 single point of a molecule in the DFT code, with a search for lower electronic states, 2 runs (4 to 21 atoms): 16 to 59 s each on 8 vCPUs (AMD EPYC).", "search for the step's paths with the learned potential PET-MAD and D3(BJ) (130 atoms): 6,106 s on 32 vCPUs (AMD EPYC).", "r²SCAN+rVV10 search for saddles and their ends in the DFT code, with the learned potential PET-MAD choosing the steps (130 atoms): 934 s on 16 vCPUs (AMD EPYC).", "anneals by molecular dynamics, and relaxations with a learned potential, and not DFT (109 atoms): 26 s on one shared H100.", "rev-vdW-DF2 single point of a molecule in the DFT code, with a search for lower electronic states, 2 runs (4 to 21 atoms): 9 to 39 s each on 8 vCPUs (AMD EPYC).", "optB88-vdW single point of a molecule in the DFT code, with a search for lower electronic states, 2 runs (4 to 21 atoms): 11 to 36 s each on 8 vCPUs (AMD EPYC).", "HSE06-D3(BJ) single point of a molecule in the DFT code, with a search for lower electronic states (4 atoms): 10 s on 8 vCPUs (AMD EPYC).", "ωB97M-V single point of a molecule in the DFT code, with a search for lower electronic states (4 atoms): 28 s on 8 vCPUs (AMD EPYC).", "HSE06-D3(BJ) single point of a molecule in the DFT code, with a search for lower electronic states (21 atoms): 11 s on one H200.", "ωB97M-V single point of a molecule in the DFT code, with a search for lower electronic states (21 atoms): 15 s on one H200.", "rev-vdW-DF2 single point, with a search for lower electronic states (126 atoms): 51 s on 16 vCPUs (AMD EPYC).", "optB88-vdW single point, with a search for lower electronic states (126 atoms): 71 s on 16 vCPUs (AMD EPYC).", "HSE06-D3(BJ) single point, with a search for lower electronic states (126 atoms): 15 s on one H200.", "ωB97M-V single point, with a search for lower electronic states (126 atoms): 26 s on one H200.", "rev-vdW-DF2 single points on 4 structures in the DFT code, with a search for lower electronic states (130 atoms): 199 s on 16 vCPUs (AMD EPYC).", "optB88-vdW single points on 4 structures in the DFT code, with a search for lower electronic states (130 atoms): 212 s on 16 vCPUs (AMD EPYC).", "HSE06-D3(BJ) single points on 4 structures in the DFT code, with a search for lower electronic states (130 atoms): 57 s on one H100.", "ωB97M-V single points on 4 structures in the DFT code, with a search for lower electronic states (130 atoms): 113 s on one H200.", "r²SCAN+rVV10 force constants by finite differences in the DFT code, 8 runs (109 to 130 atoms): 186 to 1,066 s each on 16 vCPUs (AMD EPYC, Intel Xeon).", "r²SCAN+rVV10 force constants by finite differences in the DFT code, 2 runs (4 to 21 atoms): 62 to 811 s each on 8 vCPUs (AMD EPYC)."]}